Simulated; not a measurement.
{"title": "an adsorbed WO taking F from the terrace, and leaving as WOF, on W(110) with 1 F on the cell's terrace", "sort": "a metal adatom's uptake of a ligand, and its desorption", "process": "chemical etching, by neutral molecules or atoms in a vacuum, with no ions, light or solvent", "equation": "*WO + *F → WOF(g)", "notation": "A star marks an atom or group that is bound to the metal, and (g) one molecule in the gas. The adatom is written with every ligand that touches it, whether or not that also touches the terrace.", "surface": "W(110), with one W adatom as *WO, and 1 further F on the terrace in each cell (0.9 per nm²). A learned potential relaxed 240 arrangements, and DFT 3 of the lowest that have just those ligands on the adatom, a further F near it and a whole terrace. The lowest that kept those ligands and the terrace in DFT is used, and another form may be lower.", "series": [{"series": "A metal's adatom takes a ligand from the terrace and desorbs (the element that it takes: F; the atoms of that element that it already has: 0; its other ligands, which are O atoms: 1; the atoms of that element on the cell's terrace: 1)", "what_changes": "the metal and its face", "here": "W on W(110)"}, {"series": "A metal's adatom takes a ligand from the terrace and desorbs (the metal and its face: W on W(110); the atoms of that element that it already has: 0; its other ligands, which are O atoms: 1; the atoms of that element on the cell's terrace: 1)", "what_changes": "the element that it takes", "here": "F"}, {"series": "A metal's adatom takes a ligand from the terrace and desorbs (the metal and its face: W on W(110); the element that it takes: F; its other ligands, which are O atoms: 1; the atoms of that element on the cell's terrace: 1)", "what_changes": "the atoms of that element that it already has", "here": 0}, {"series": "A metal's adatom takes a ligand from the terrace and desorbs (the metal and its face: W on W(110); the element that it takes: F; the atoms of that element that it already has: 0; the atoms of that element on the cell's terrace: 1)", "what_changes": "its other ligands, which are O atoms", "here": 1}, {"series": "A metal's adatom takes a ligand from the terrace and desorbs (the metal and its face: W on W(110); the element that it takes: F; the atoms of that element that it already has: 0; its other ligands, which are O atoms: 1)", "what_changes": "the atoms of that element on the cell's terrace", "here": 1}], "method": {"slab": "The slab was cut from the bulk crystal, with 4 atomic layers. The lowest 2 are held at the bulk's places. For this record DFT relaxed all but the 32 held atoms of the slab's 67 (W₆₅OF), in a periodic cell of 10.95 by 10.95 Å at 109° (1.13 nm²) that is 22.5 Å high.", "dft": "Plane-wave PAW DFT in our DFT code, with a cutoff of 570 eV (around which the plane waves fade out), a 3×3 mesh of k-points centred on Γ, Gaussian smearing of 0.2 eV and a dipole correction. Each gas is one molecule in a box, at the same cutoff. Structures were converged on r²SCAN+rVV10's own forces, to 0.03 eV/Å unless a doubt says otherwise, by our optimiser, in which a learned potential only chooses the next point. Each energy is then a single point with a search for lower electronic states, magnetic ones included. The values in rev-vdW-DF2 and RPBE are such single points on r²SCAN+rVV10's structures, and not those methods' own minima or saddles. RPBE has no dispersion term, so can put a state that dispersion binds, as it does a large adsorbed molecule, far too high. VASP 6.6.1 repeated r²SCAN+rVV10's single points, with its own PAW datasets and a cutoff of 600 eV.", "search": "Paths were searched with the potential PET-MAD (PET-MAD-S 1.6, learned from r²SCAN without spin), with D3(BJ) added. From 2 choices of reacting atoms it relaxed 98 poses with the bonds half made, tried to climb from 14 of them to saddles, and drove the bonds from 10 other starts, and found 13 paths, repeats included. The choices were of these sorts: with F pulled along the terrace; with F pulled off the terrace. 2 of the lowest paths were then tried in DFT. The record gives the lowest, preferring those without side reactions. Each saddle has a negative curvature in DFT, and was followed down on both sides. A lower path, or another reaction altogether, may exist. Beside those counts, a second search from 29 new starts, with another learned potential, offered DFT two further paths. A further search with the first potential set a terrace's F down all around the group, and pulled it in from 7 places where it came to rest. The path that is given came from this last search, and the count of DFT's tries is of its paths alone. The path leaves out a move of over 1 Å on the terrace. So a learned potential tried 259 hops, turns and uptakes, in search of a whole route, with any minima that the terrace's symmetry or an exchange of like atoms relates taken as one. DFT sized 1 route, by a few steps of relaxation at new minima, and across the proposed modes of new saddles.", "zero_point_terms": "They are harmonic, from the vibrations of 8 atoms at and around the reacting bonds, with all the others held.", "warnings": "The optimiser's points go through the program's interface for dynamics, which can warn of a trajectory's energy whenever the search jumps to an unrelated structure. A real change of electronic state at a given structure shows against its single point, and is then listed as a doubt."}, "known_errors": ["This sort of step hasn't been checked against measurements. In a related check of 14 measured bonds of H, O, Cl and I atoms to metals, r²SCAN+rVV10 overbound by a mean 12% (28% in the four with a halogen), where RPBE erred by 5%.", "In 25 such steps whose site and path were searched again, from other seeds and harder, the barrier moved by a mean 0.09 eV (16%). It fell by 0.1 to 0.2 eV in four, and rose by 0.1 to 0.5 eV in six. ", "Energies are electronic ones, extrapolated to no smearing, with no zero-point, thermal or entropy terms and no spin–orbit coupling. They hold for this slab and coverage, and the slab's size wasn't varied for this case.", "The adatom stands for one that a step edge, an ion or earlier etching has supplied, and the cost of making it isn't included. Real metals often etch through a thicker reacted layer, or as dimers and trimers, which weren't calculated."], "doubts": ["The leaving molecule has an open shell, for which semilocal DFT without spin–orbit coupling is less sure. That bears only on the energies to the gas."], "reacting_bonds": {"mechanism_searched": "The adatom binds one more F, which may also stay bound to the terrace. The path ends at the adsorbed WOF, if that has a minimum, and the desorption is then given only as an energy.", "bonds_to_form": ["W65–F67"]}, "outcome": "One saddle was found on the path. The step's largest rise is from the path's end to the products apart. The barrier's saddle is that of the approach across the terrace, with the new bond's atoms still 3.1 Å apart. The barrier counts from before a move of 5.3 Å to the path's start, whose own saddle wasn't located. At the path's end the new ligand is on 1 terrace atom. ", "values": [{"quantity": "barrier", "definition": "The energy of the saddle less that of the surface before the step. The path itself starts 0.19 eV above the latter, and no saddle between those two was converged.", "eV": {"r²SCAN+rVV10": 0.3, "rev-vdW-DF2": 0.22, "RPBE": 0.14, "r²SCAN+rVV10 in VASP": 0.3}, "agreement": "The slab's 2 methods with dispersion span 0.08 eV, or 27% of r²SCAN+rVV10's value.", "zero_point_term_to_add_eV": {"r²SCAN+rVV10": -0.01}}, {"quantity": "reverse barrier", "definition": "The energy of the saddle less that of the path's end.", "eV": {"r²SCAN+rVV10": 1.24, "rev-vdW-DF2": 1.15, "RPBE": 1.16, "r²SCAN+rVV10 in VASP": 1.25}, "agreement": "The slab's 2 methods with dispersion span 0.09 eV, or 7% of r²SCAN+rVV10's value.", "zero_point_term_to_add_eV": {"r²SCAN+rVV10": -0.01}}, {"quantity": "largest rise", "definition": "Each method's own largest rise from one state to a later one, between the reactants and the products, among the states that it calculated. In r²SCAN+rVV10 it's from the path's end to the products apart.", "eV": {"r²SCAN+rVV10": 6.39, "rev-vdW-DF2": 6.25, "RPBE": 5.06, "r²SCAN+rVV10 in VASP": 6.43}, "agreement": "The slab's 2 methods with dispersion span 0.14 eV, or 2% of r²SCAN+rVV10's value.", "zero_point_term_to_add_eV": {"r²SCAN+rVV10": -0.05}}, {"quantity": "reaction energy", "definition": "The energy of the products apart less that of the surface before the step. It's negative where the step releases energy. The surface after was relaxed from this path's end, and may not be in its lowest form.", "eV": {"r²SCAN+rVV10": 5.45, "rev-vdW-DF2": 5.33, "RPBE": 4.03, "r²SCAN+rVV10 in VASP": 5.48}, "agreement": "The slab's 2 methods with dispersion agree on the sign, and span 0.12 eV, or 2% of r²SCAN+rVV10's value. RPBE, without dispersion, has the same sign as r²SCAN+rVV10.", "zero_point_term_to_add_eV": {"r²SCAN+rVV10": -0.05}}, {"quantity": "reaction energy before anything leaves", "definition": "The energy of the path's end less that of the surface before the step. The path's end may not be the adsorbed product's lowest form.", "eV": {"r²SCAN+rVV10": -0.94, "rev-vdW-DF2": -0.93, "RPBE": -1.03, "r²SCAN+rVV10 in VASP": -0.95}, "agreement": "The slab's 2 methods with dispersion agree on the sign, and span 0.01 eV, or 1% of r²SCAN+rVV10's value. RPBE, without dispersion, has the same sign as r²SCAN+rVV10.", "zero_point_term_to_add_eV": {"r²SCAN+rVV10": 0.0}}, {"quantity": "desorption energy of what leaves", "definition": "The energy of the products apart less that of the path's end. It includes the surface's relaxation afterwards, and no barrier to it was searched for. The path's end may not be the adsorbed product's lowest form.", "eV": {"r²SCAN+rVV10": 6.39, "rev-vdW-DF2": 6.25, "RPBE": 5.06, "r²SCAN+rVV10 in VASP": 6.43}, "agreement": "The slab's 2 methods with dispersion agree on the sign, and span 0.14 eV, or 2% of r²SCAN+rVV10's value. RPBE, without dispersion, has the same sign as r²SCAN+rVV10.", "zero_point_term_to_add_eV": {"r²SCAN+rVV10": -0.05}}, {"quantity": "reaction energy to the lowest adsorbed product found", "definition": "The energy of the lowest adsorbed product of a separate search, to which no path is given, less that of the surface before the step. In it the adatom is on 4 terrace atoms, and has O at 1.83 Å (on 1 terrace atom) and F at 1.87 Å (clear of the terrace).", "eV": {"r²SCAN+rVV10": -1.03, "rev-vdW-DF2": -1.03, "RPBE": -1.27, "r²SCAN+rVV10 in VASP": -1.03}, "agreement": "The slab's 2 methods with dispersion agree on the sign, and span 0.00 eV, or 0% of r²SCAN+rVV10's value. RPBE, without dispersion, has the same sign as r²SCAN+rVV10."}, {"quantity": "desorption energy from the lowest adsorbed product found", "definition": "The energy of the products apart less that of this adsorbed product. No barrier to it was searched for.", "eV": {"r²SCAN+rVV10": 6.48, "rev-vdW-DF2": 6.35, "RPBE": 5.3, "r²SCAN+rVV10 in VASP": 6.52}, "agreement": "The slab's 2 methods with dispersion agree on the sign, and span 0.13 eV, or 2% of r²SCAN+rVV10's value. RPBE, without dispersion, has the same sign as r²SCAN+rVV10."}], "rate_constants": {"about": "log₁₀ of rates in s⁻¹ over one saddle at one site, by harmonic transition-state theory. Each takes its method's energies, and r²SCAN+rVV10's quantum vibrations of the atoms that the zero-point terms cover, with those under 50 cm⁻¹ raised to that. The spread is that of the methods with dispersion. It isn't the whole error, since tunnelling, other paths, anharmonic motion and the other atoms' entropy are left out. None is given where a barrier is too low for the theory, or from a molecule that the method binds by under 3kT. They haven't been checked against measurements, and aren't rates of growth or etching.", "tables": [{"of": "From the surface before the step over the saddle. The products lie above this saddle, so the whole step can be far slower.", "rates": [{"celsius": 25, "log10_per_second": {"r²SCAN+rVV10": 7.7, "rev-vdW-DF2": 9.0, "RPBE": 10.5}, "spread_in_decades": 1.3}, {"celsius": 250, "log10_per_second": {"r²SCAN+rVV10": 9.9, "rev-vdW-DF2": 10.6, "RPBE": 11.4}, "spread_in_decades": 0.7}, {"celsius": 600, "log10_per_second": {"r²SCAN+rVV10": 11.0, "rev-vdW-DF2": 11.5, "RPBE": 12.0}, "spread_in_decades": 0.5}]}, {"of": "Backwards from the path's end over the saddle.", "rates": [{"celsius": 25, "log10_per_second": {"r²SCAN+rVV10": -8.3, "rev-vdW-DF2": -6.7, "RPBE": -6.9}, "spread_in_decades": 1.6}, {"celsius": 250, "log10_per_second": {"r²SCAN+rVV10": 0.7, "rev-vdW-DF2": 1.6, "RPBE": 1.5}, "spread_in_decades": 0.9}, {"celsius": 600, "log10_per_second": {"r²SCAN+rVV10": 5.5, "rev-vdW-DF2": 6.1, "RPBE": 6.0}, "spread_in_decades": 0.6}]}]}, "states": {"about": "All of these are r²SCAN+rVV10's, unless a key names another method. An atom's number is its place in the cell, and a bonded neighbour is any atom within about 1.3 times the sum of the covalent radii, which at a saddle can be a mere contact. Energies count from the surface before the step, with any arriving gas far away. An imaginary wavenumber is from DFT's curvature along a direction that the optimiser's model gave, so its size is a lower limit. Atoms' moments are Hirshfeld's. Where a molecule has no bound empty level, its LUMO is a state of its box. A d band's centre is taken from 10 eV below the Fermi level to 5 eV above. The dipole is the whole cell's, and is positive where its positive end is on top.", "in_order": [{"state": "the surface before the step", "is": "a minimum", "energy_eV": 0.0, "lengths_Å": {"W65–F67": 3.99}, "bonded_neighbours_Å": {"W65": "O66 1.84, W61 2.51, W50 2.53, W62 2.78, W49 2.96", "F67": "W57 2.10, W58 2.14"}, "bader_charges_e": {"W65": 0.45, "F67": -0.73}, "work_function_eV": 4.63, "d_band_centres_from_the_fermi_level_eV": {"W65": -0.41}, "dipole_e_Å": 0.27}, {"state": "the path's start", "is": "a minimum", "energy_eV": 0.19, "lengths_Å": {"W65–F67": 3.56}, "other_bonds_since_the_reactants": "W49–F67 and W52–F67 formed, and W57–F67 and W58–F67 parted"}, {"state": "the saddle", "is": "a saddle", "energy_eV": 0.3, "lengths_Å": {"W65–F67": 3.13}, "imaginary_wavenumber_per_cm": 174, "bonded_neighbours_Å": {"W65": "O66 1.82, W61 2.53, W50 2.54, W62 2.80, W49 2.96", "F67": "W49 2.03"}, "bader_charges_e": {"W65": 0.52, "F67": -0.74}, "work_function_eV": 4.64, "dipole_e_Å": 0.26, "other_bonds_since_the_reactants": "W49–F67 formed, and W57–F67 and W58–F67 parted"}, {"state": "the path's end", "is": "a minimum", "energy_eV": -0.94, "lengths_Å": {"W65–F67": 1.96}, "bonded_neighbours_Å": {"W65": "O66 1.86, F67 1.96, W61 2.54, W50 2.54, W62 2.80, W49 2.90", "F67": "W65 1.96, W49 2.39"}, "bader_charges_e": {"W65": 0.87, "F67": -0.73}, "work_function_eV": 4.81, "dipole_e_Å": 0.16, "other_bonds_since_the_reactants": "W49–F67 formed, and W57–F67 and W58–F67 parted"}, {"state": "the surface after the step", "is": "a minimum", "work_function_eV": 4.99, "dipole_e_Å": 0.06}, {"state": "the leaving gas", "is": "a molecule of WOF", "lengths_Å": {"W65–F67": 1.89}, "bonded_neighbours_Å": {"W65": "O66 1.69, F67 1.89", "F67": "W65 1.89"}, "bader_charges_e": {"W65": 1.6, "F67": -0.69}, "moments_muB": {"molecule": 3.0, "W65": 3.0}, "homo_lumo_gap_eV": {"r²SCAN+rVV10": 2.6}}]}, "structures": {"about": "Positions in Å of the reacting groups and the atoms that hold them, with the vacuum along +z. The minima and saddles are r²SCAN+rVV10's. The slab is periodic in its plane, so two bonded atoms may be printed a cell apart.", "the path's start": "W49 3.63 5.18 12.73; W50 2.77 7.74 12.68; W52 4.59 2.61 12.72; W61 0.90 5.12 12.66; W62 -0.02 7.76 12.85; W65 1.72 6.49 14.62; O66 0.25 7.54 14.83; F67 4.07 3.82 14.37", "the saddle": "W49 3.63 5.17 12.73; W50 2.77 7.73 12.67; W52 4.57 2.60 12.69; W61 0.90 5.11 12.64; W62 -0.01 7.75 12.87; W65 1.74 6.45 14.62; O66 0.28 7.51 14.84; F67 4.01 4.29 14.52", "the path's end": "W49 3.67 5.15 12.76; W50 2.77 7.77 12.62; W52 4.56 2.58 12.64; W61 0.90 5.13 12.62; W62 -0.03 7.76 12.91; W65 1.81 6.46 14.57; O66 0.31 7.52 14.84; F67 3.35 5.37 15.12"}, "run_times": ["search for an adatom's site with the learned potential PET-MAD and D3(BJ), 2 runs (67 atoms): 474 to 490 s each on 16 vCPUs (AMD EPYC).", "r²SCAN+rVV10 relaxation in our DFT code, with the learned potential PET-MAD choosing the steps, 9 runs (64 to 67 atoms): 145 to 482 s each on 16 vCPUs (AMD EPYC, AMD EPYC 9755, Intel Xeon).", "r²SCAN+rVV10 single point in our DFT code, with a search for lower electronic states, 18 runs (64 to 67 atoms): 491 to 1,386 s each on 16 vCPUs (AMD EPYC, Intel Xeon).", "r²SCAN+rVV10 relaxations of a molecule in our DFT code, from several shapes and spins (3 atoms): 736 s on 8 vCPUs (AMD EPYC).", "search for the step's paths with the learned potential PET-MAD and D3(BJ) (67 atoms): 1,898 s on 16 vCPUs (AMD EPYC).", "starts for a second search with the learned potential PET-MAD and D3(BJ) (67 atoms): 285 s on 8 vCPUs (AMD EPYC).", "searches for saddles and their ends with a learned potential, and not DFT, 6 runs (67 atoms): 60 to 154 s each on one shared H100.", "single points on a second search's paths with the learned potential PET-MAD and D3(BJ) (67 atoms): 34 s on 4 vCPUs (Intel Xeon).", "r²SCAN+rVV10 search for saddles and their ends in our DFT code, with the learned potential PET-MAD choosing the steps, 2 runs (67 atoms): 1,513 to 5,669 s each on 16 vCPUs (AMD EPYC).", "r²SCAN+rVV10 relaxation of a molecule in our DFT code, with the learned potential PET-MAD choosing the steps, 2 runs (3 atoms): 80 to 91 s each on 8 vCPUs (Intel Xeon).", "r²SCAN+rVV10 single point of a molecule in our DFT code, with a search for lower electronic states, 2 runs (3 atoms): 53 to 56 s each on 8 vCPUs (Intel Xeon).", "rev-vdW-DF2 single point of a molecule in our DFT code, with a search for lower electronic states (3 atoms): 36 s on 8 vCPUs (Intel Xeon).", "RPBE single point of a molecule in our DFT code, with a search for lower electronic states (3 atoms): 30 s on 8 vCPUs (AMD EPYC).", "rev-vdW-DF2 single point in our DFT code, with a search for lower electronic states, 2 runs (67 atoms): 328 to 927 s each on 16 vCPUs (AMD EPYC, Intel Xeon Platinum 8259CL).", "RPBE single point in our DFT code, with a search for lower electronic states, 2 runs (67 atoms): 274 to 496 s each on 16 vCPUs (AMD EPYC, Intel Xeon 6975P-C).", "rev-vdW-DF2 single points on 4 structures in our DFT code, with a search for lower electronic states (67 atoms): 989 s on 16 vCPUs (AMD EPYC).", "RPBE single points on 4 structures in our DFT code, with a search for lower electronic states (67 atoms): 1,275 s on 16 vCPUs (AMD EPYC).", "r²SCAN+rVV10 force constants by finite differences in our DFT code, 8 runs (64 to 67 atoms): 705 to 2,504 s each on 16 vCPUs (AMD EPYC, Intel Xeon).", "r²SCAN+rVV10 force constants by finite differences in our DFT code (3 atoms): 192 s on 8 vCPUs (Intel Xeon).", "search for paths from an adatom's other sides with the learned potential PET-MAD and D3(BJ) (67 atoms): 1,787 s on 16 vCPUs (AMD EPYC).", "rev-vdW-DF2 single points on 3 structures in our DFT code, with a search for lower electronic states (67 atoms): 1,588 s on 16 vCPUs (Intel Xeon).", "RPBE single points on 3 structures in our DFT code, with a search for lower electronic states (67 atoms): 849 s on 16 vCPUs (AMD EPYC).", "relaxations with a learned potential, and not DFT (67 atoms): 1 s on one shared H100.", "r²SCAN+rVV10 rough relaxation of a proposed saddle across its mode in our DFT code, with the learned potential PET-MAD choosing the steps, 5 runs (67 atoms): 146 to 184 s each on 16 vCPUs (AMD EPYC 9755).", "r²SCAN+rVV10 rough relaxation of a proposed minimum in our DFT code, with the learned potential PET-MAD choosing the steps, 4 runs (67 atoms): 120 to 177 s each on 16 vCPUs (AMD EPYC 9755, Intel Xeon 6975P-C)."]}